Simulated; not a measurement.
{"formula": "HgCd7Te8", "space_group": "F-43m", "property": "Seebeck coefficient against doping and temperature", "of": {"carriers": "holes"}, "method": {"name": "Boltzmann equation at a constant relaxation time, on r²SCAN's bands with spin–orbit coupling and without rVV10", "program": "The DFT code and BoltzTraP2 26.3.1", "known_error": "In our tests on 18 doped crystals with gaps under 1 eV in r²SCAN, it missed 76 measured coefficients by 24 μV/K in the median, and nine in ten by under 100."}, "notes": ["BoltzTraP2 interpolated the bands from 47 k-points that symmetry leaves distinct, and misses further points near the edges by about 1 meV.", "Each mass is that of one parabolic band with as many holes and the same conductivity or Seebeck coefficient. Those are of the holes alone, and count the undoped crystal's own among them.", "While one sign of carrier conducts, the coefficient depends on how the relaxation time changes with energy, and not on its length. The second set of values has scattering in proportion to the density of states, which in doped crystals missed measurements by more, nearly always falling short, and sometimes had the wrong sign.", "The highest power factor is sought among the dopings of 10¹⁷ to 10²¹ per cm³ that give the coefficient the carriers' own sign, and leave the Fermi level within 0.5 eV of the gap.", "Doping only moves the Fermi level in the static crystal's bands, which is crude at 10²¹ per cm³. Phonon drag and polarons are left out, and whether the crystal can be so doped or so heated isn't calculated.", "The remaining notes are on the crystal's structure and ground state.", "Without spin–orbit coupling, a narrow gap in r²SCAN+rVV10 of a compound of Sb, Te, Hg or Tl can be too wide as well as too narrow.", "With spin–orbit coupling a gap in r²SCAN+rVV10 is usually too narrow, so it needn't be nearer the real one than the gap without."], "caution": "Some of these results are doubtful; see the notes after them.", "structure": {"cell": {"a": 13.037}, "sites": [["Hg", "4a", 0, 0, 0], ["Cd", "4b", 0.5, 0.5, 0.5], ["Cd", "24g", 0.0003, 0.25, 0.25], ["Te", "16e", 0.375, 0.375, 0.375], ["Te", "16e", 0.8747, 0.8747, 0.8747]], "relaxed_in": "r²SCAN+rVV10", "starting_structure": "an ordered model of a disordered alloy, made by putting other elements into a structure from the Materials Project or the Crystallography Open Database and relaxing it with the learned potential PET-OMat"}, "values": {"net_doping_per_cm3": [1e+18, 1e+19, 1e+20, 1e+21], "seebeck_coefficient_microvolt_per_K": {"300 K": [463, 268, 104, 28], "600 K": [554, 361, 177, 55], "900 K": [267, 412, 228, 82]}, "seebeck_coefficient_with_scattering_by_density_of_states_microvolt_per_K": {"300 K": [408, 217, 67, 4], "600 K": [411, 303, 124, 16], "900 K": [-388, 220, 166, 30]}, "conductivity_over_relaxation_time_1e18_per_ohm_m_s": {"300 K": [0.053, 0.52, 5.0, 38], "600 K": [0.049, 0.49, 4.7, 37], "900 K": [0.07, 0.46, 4.4, 35]}, "undoped_seebeck_coefficient_microvolt_per_K": {"600 K": -385, "900 K": -250}, "undoped_seebeck_coefficient_with_scattering_by_density_of_states_microvolt_per_K": {"600 K": -523, "900 K": -344}, "undoped_conductivity_over_relaxation_time_1e18_per_ohm_m_s": {"600 K": 0.0064, "900 K": 0.088}, "undoped_carriers_of_each_sign_per_cm3": {"600 K": 1.8e+16, "900 K": 3e+17}, "fermi_level_below_the_valence_band_top_eV": {"300 K": [-0.07, -0.01, 0.09, 0.37], "600 K": [-0.21, -0.08, 0.06, 0.36], "900 K": [-0.35, -0.18, 0.02, 0.34]}, "conductivity_mass_in_electron_masses": {"300 K": [0.54, 0.54, 0.57, 0.74], "600 K": [0.57, 0.58, 0.6, 0.77], "900 K": [0.62, 0.62, 0.64, 0.8]}, "seebeck_mass_in_electron_masses": {"300 K": [0.79, 0.79, 0.82, 0.94], "600 K": [0.82, 0.82, 0.84, 0.94], "900 K": [0.86, 0.86, 0.87, 0.95]}, "highest_power_factor_over_relaxation_time_1e10_W_per_m_K2_s": {"300 K": 5.5, "600 K": 16, "900 K": 28}, "doping_at_that_power_factor_per_cm3": {"300 K": 7e+19, "600 K": 2e+20, "900 K": 4e+20}, "seebeck_coefficient_at_that_power_factor_microvolt_per_K": {"300 K": 129, "600 K": 131, "900 K": 138}, "gap_of_these_bands_eV": 0.64}, "ground_state": {"method": "r²SCAN+rVV10", "program": "dft", "energy_above_hull_meV_per_atom": 2, "magnetic_order": "none"}, "notes_on_the_results": {"notes": ["The undoped crystal's own electrons and holes change the coefficient by 10 μV/K or more up to 10¹⁸ per cm³ at 900 K, and the second set's often at heavier doping and lower temperature too. Those values hang on the gap, and on giving electrons and holes the same relaxation time. r²SCAN usually makes a gap too narrow. HSE06 gives these bands a gap of 1.00 eV.", "The bands have a gap of 0.64 eV, against a gap of 0.90 eV without spin–orbit coupling.", "Within 0.3 eV of their top, the valence bands have maxima at Γ (one valley, shared by 2 bands).", "The undoped values hang on the gap, and the coefficient above all on the assumption that electrons and holes have the same relaxation time. At 600 K they hold only for a perfect crystal, since a real one's defects can outnumber so few carriers. At 300 K the gap is too wide for the sums to give them.", "The remaining notes are on the crystal's structure and ground state.", "The ground state's band edges weren't searched for again with spin–orbit coupling, so its gap with that may be too wide."]}, "run_times": {"this_property": ["r²SCAN single point, 2 runs (16 atoms): 5 s (16 k-points) and 16 s (4×4×4 k-mesh) on 4 vCPUs (AMD EPYC).", "r²SCAN single point with band energies (16 atoms, 4×4×4 k-mesh, bands at 20 k-points): 15 s on 16 vCPUs (AMD EPYC).", "r²SCAN single point with band energies (16 atoms, 4×4×4 k-mesh, bands at 2 k-points): 23 s on 4 vCPUs (AMD EPYC).", "r²SCAN+SOC single point with band energies, 4 runs (16 atoms, 4×4×4 k-mesh): from 35 s (bands at 8 k-points) to 64 s (bands at 33 k-points) on 16 vCPUs (AMD EPYC), summing to 3.0 min.", "BoltzTraP2, band interpolation and Boltzmann transport (16 atoms, 18 bands, 47 irreducible k-points): 4 s on 4 vCPUs (AMD EPYC).", "BoltzTraP2, band interpolation and search for valleys (16 atoms, 18 bands, 47 irreducible k-points): 3 s on 4 vCPUs (AMD EPYC).", "Together these used 55 vCPU-minutes."]}}